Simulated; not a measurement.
{"step": "AlH(CH3)2Cl* → AlH(CH3)2* + Cl*", "face": "θ-CuAl₂(101)", "about": "Part of a network of reactions for the thermal atomic layer deposition of CuAl2 on itself. The slab was cut from the crystal at rev-vdW-DF2's lattice (a = 6.044, c = 4.870 Å), and is 6.3 Å thick, with its lowest 42% of atoms held and Al and Cu outermost. In rev-vdW-DF2 its surface energy is 20% above that of the lowest face that was tried, (001), at chemical potentials midway between those of the film's equilibria with its two neighbouring solids. In rev-vdW-DF2's tests of this slab with Cl, CO and an adatom, a finer k-mesh than the energies' moved an energy of adsorption by up to 0.03 eV (2.5%), a wider cell (where the site was the same) by 0.01 eV (1.1%), and more held layers by 0.11 eV (10.4%), where the percentages are of those energies' mean size. By rev-vdW-DF2's static energies this ending would take up more Al even at the film's Al-poor limit, so a lone fragment here binds to a face that would probably be partly covered. The film is taken to be this form of the crystal, though it may grow in another, or be amorphous.", "method": "Plane-wave PAW DFT in our DFT code. rev-vdW-DF2 made the structures and vibrations, from starts that learned potentials proposed, and r²SCAN+rVV10, optB88-vdW and RPBE are single points on those structures. optB88-vdW is close kin to rev-vdW-DF2, so their agreement shows little, and RPBE has no dispersion, so it binds large fragments too weakly. A star marks what is adsorbed. Each fragment is alone in its cell on a clean face, where a film that grows is crowded and rough. Energies are electronic, with no zero-point energy unless they say so. The slab is Al48Cu24, with its lowest 30 atoms held, in a cell of 1.41 nm² by 25 Å, with a dipole correction. Its k-mesh is 2×2 shifted for structures and 3×3 shifted for energies, which are extrapolated from a Gaussian smearing of 0.2 eV. Each energy had a search for lower electronic states. rev-vdW-DF2's also tested for a magnet, and the other methods have spin only where it found one. Wavenumbers are with the slab held still, so by the reduced mass the stretch of a bond to one of its atoms is too low, by up to about half where that atom is much the lighter. Reactants and products are each at their lowest found, and apart, from runs that aren't among those timed here. For a metal complex that any cycle doses, a whole silane, H2, O2, O3 and N2O, that is only among the forms in which it lands from the gas. Atoms count as bonded within 1.22 times the sum of their covalent radii plus 0.1 Å, and hollows of different stacking aren't told apart.", "search": "The learned potential PET-MAD began 18 scans and 40 guesses with the bonds half made, and refined the lowest, which it also tried at 24 other places. Another learned potential climbed from 32 copies of the lowest tops. DFT tried 4 of the lowest paths, and a lower one may exist. Moves between sites and conformers are taken to be faster than the step. One calculator jumped between all these structures, which is the likely cause of any warning on its trajectory's energy.", "known_errors": ["Against 15 barriers of small molecules on Ru, Rh, Ir and NiAl, derived from measurements (three are those of functionals that match molecular beams, one of them RPBE), the mean absolute error was 0.41 eV (46% of the mean size) in rev-vdW-DF2, 0.50 (55%) in r²SCAN+rVV10, 0.35 (39%) in optB88-vdW and 0.16 (18%) in RPBE. On average rev-vdW-DF2 put the 7 from the gas 0.56 eV (77%) too low, the 5 splittings on the surface 0.29 eV (31%) too low and the 3 recombinations 0.28 eV (22%) too high. In rev-vdW-DF2, 29 differences between them of over 0.2 eV (0.87 on average) were 58% off, and 86% had the right sign. So rev-vdW-DF2 missed our pass mark (0.2 eV and 25%, with differences under 50% off and 85% right in sign). RPBE met it. Trends between faces are barely tested. No measured case had a halogen, a precursor or a large ligand, or was on Mo or a silicide.", "In all 26 whole reactions that were checked against tabulated enthalpies (of metal halides, carbonyls and RuO₄), all four methods put the way from the gaseous precursor to the film too far uphill, by a mean 1.6 to 1.9 eV a molecule (47% to 57% of the mean size). Their spread doesn't show this error, and how it's shared among the steps is unknown.", "A random 162 steps were searched again on PET-MAD alone, about three times as hard and from another seed. In rev-vdW-DF2 its top was over 0.1 eV lower (about 14% of a typical barrier) in 24, and that much higher in 11. Only 10 of the lower ones were converged saddles that lead to the products, and those were at most 0.5 eV lower.", "As a test of the program alone, VASP made r²SCAN+rVV10 single points on the same structures for 1099 steps of smaller fragments without spin. Its barriers differed from our DFT code's by a mean 0.004 eV (0.6% of their mean size), and by at most 0.03."], "outcome": "The top is a saddle that was converged on DFT's forces, with a negative curvature along its mode. DFT relaxations from its two sides gave the structures before and after it. Those could stop at 0.05 eV/Å, so either may be a shelf and no true minimum.", "top_above_the_reactants_eV": {"rev-vdW-DF2": 0.28, "r²SCAN+rVV10": 0.45, "optB88-vdW": 0.27, "RPBE": 0.28, "range": "0.18 eV, 56% of their mean size (0.18 eV without RPBE)"}, "reaction_energy_eV": {"rev-vdW-DF2": 0.04, "r²SCAN+rVV10": 0.05, "optB88-vdW": 0.02, "RPBE": 0.02, "range": "0.03 eV, of values near zero (0.03 eV without RPBE)", "signs": "too near zero to tell"}, "rates": {"about": "By transition-state theory, at kT/h over the highest in free energy of the top and the two sides, with no tunnelling, diffusion or count of equivalent paths. Where two fragments meet, a constant is per site, and is to be multiplied by both coverages. The adsorbate's atoms vibrate harmonically on a rigid slab, with imaginary modes and those under 50 cm⁻¹ raised to that, which understates the entropy of what is loosely bound.", "°C": [200, 300, 400], "forward": {"rev-vdW-DF2_zero_point_change_to_the_top_eV": 0.0, "rev-vdW-DF2_prefactor_over_the_top_at_300_°C_per_s": "4.8e+12", "log10_rate_constant_per_s": {"rev-vdW-DF2": [9.7, 10.2, 10.6], "r²SCAN+rVV10": [7.8, 8.7, 9.3], "optB88-vdW": [9.8, 10.3, 10.7], "RPBE": [9.6, 10.2, 10.5], "range": [2.0, 1.6, 1.4], "range_without_RPBE": [2.0, 1.6, 1.4]}}, "backward": {"rev-vdW-DF2_zero_point_change_to_the_top_eV": 0.0, "rev-vdW-DF2_prefactor_over_the_top_at_300_°C_per_s": "2.3e+12", "log10_rate_constant_per_s": {"rev-vdW-DF2": [9.9, 10.3, 10.6], "r²SCAN+rVV10": [8.1, 8.9, 9.4], "optB88-vdW": [9.7, 10.2, 10.5], "RPBE": [9.5, 10.0, 10.4], "range": [1.8, 1.4, 1.2], "range_without_RPBE": [1.8, 1.4, 1.2]}}}, "in_rev-vdW-DF2": {"apart": {"AlH(CH3)2Cl*": "Al to 1 Al and 1 Cu; Cl to 1 Al; H to 1 Al and 1 Cu", "AlH(CH3)2*": "Al to 1 Al and 1 Cu; H to 1 Al", "Cl*": "Cl to 1 Al and 1 Cu"}, "along_the_path": {"before": {"eV_against_the_top_on_the_structures_mesh": -0.18, "parting_Al1–Cl10_Å": 2.33, "bonded": "Al to 1 Cu; Cl to 1 Al; H to 1 Al and 1 Cu"}, "top": {"eV_against_the_top_on_the_structures_mesh": 0.0, "parting_Al1–Cl10_Å": 3.06, "bonded": "Al to 1 Al and 1 Cu; Cl to 1 Al; H to 1 Al and 1 Cu"}, "after": {"eV_against_the_top_on_the_structures_mesh": -0.08, "parting_Al1–Cl10_Å": 3.89, "bonded": "Al to 1 Al and 1 Cu; Cl to 1 Al; H to 1 Cu"}}, "at_the_top": {"bonds_to_the_slab_Å": {"Al1–Cu(s)": [2.52], "Al1–Al(s)": [3.07], "Cl10–Al(s)": [2.22], "H11–Cu(s)": [1.61], "H11–Al(s)": [1.99]}, "own_bonds_Å": {"Al1–C2": 1.96, "Al1–C6": 1.97, "Al1–H11": 1.93}, "bader_charge_e": -0.77, "bader_charges_e": {"Al1": 2.11, "C2": -0.72, "C6": -0.72, "Cl10": -0.83}, "work_function_eV": {"clean": 4.6, "with_it": 4.7}, "d_band_centre_of_the_bonded_atoms_when_clean_eV": -3.3, "largest_move_of_a_slab_atom_Å": 0.39, "wavenumbers_cm-1": "84i 39 50 60 72 94 115 122 143 147 200 266 548 584 597 639 661 683 710 809 1169 1176 1386 1388 1395 1398 1442 2913 2925 2987 2995 3002 3005", "structure_Å": "Al1 0.00 0.00 2.17; C2 -1.32 -0.96 3.26; H3 -2.04 -1.53 2.65; H4 -0.83 -1.65 3.96; H5 -1.91 -0.24 3.86; C6 1.71 0.63 2.90; H7 2.23 1.36 2.26; H8 2.39 -0.22 3.06; H9 1.53 1.11 3.88; Cl10 -0.60 3.00 2.05; H11 -1.30 0.63 0.89; Cu(s) -0.41 0.05 -0.32; Al(s) 1.20 -1.80 -0.01; Al(s) -1.53 2.45 0.11"}}, "notes_on_the_results": {"doubts": ["AlH(CH3)2Cl* is 0.10 eV higher in rev-vdW-DF2 in the lowest pose found with no bond past the usual limit."]}, "run_times": ["a search for a fragment's poses with the learned potential PET-MAD (83 atoms): 503 s on 16 vCPUs (AMD EPYC).", "a search for a step's saddles with the learned potential PET-MAD (83 atoms): 1,449 s on 16 vCPUs (Intel Xeon).", "rev-vdW-DF2 search for a saddle and its ends in our DFT code, with the learned potential PET-MAD choosing the steps, 2 runs (83 atoms): 413 to 683 s each on 16 vCPUs (AMD EPYC, Intel Xeon).", "rev-vdW-DF2 relaxation of a slab in our DFT code (72 atoms): 53 s on 16 vCPUs (Intel Xeon).", "rev-vdW-DF2 single point on a slab in our DFT code, with a search for lower electronic states, 3 runs (72 to 83 atoms): 18 to 455 s each on 16 vCPUs (AMD EPYC, Intel Xeon).", "r²SCAN+rVV10 single point on a slab in our DFT code, with a search for lower electronic states, 2 runs (72 to 83 atoms): 157 to 322 s each on 16 vCPUs (AMD EPYC, Intel Xeon).", "optB88-vdW single point on a slab in our DFT code, with a search for lower electronic states, 2 runs (72 to 83 atoms): 32 to 92 s each on 16 vCPUs (Intel Xeon).", "RPBE single point on a slab in our DFT code, with a search for lower electronic states, 2 runs (72 to 83 atoms): 27 to 52 s each on 16 vCPUs (AMD EPYC, Intel Xeon).", "searches for saddles and their ends with a learned potential, and not DFT (83 atoms): 17 s on one shared H100.", "rev-vdW-DF2 force constants of an adsorbate by finite differences in our DFT code, 2 runs (83 atoms): 698 to 1,337 s each on 16 vCPUs (Intel Xeon)."]}